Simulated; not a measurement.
{"formula": "CsNi(CN)2Br", "space_group": "I4/mmm", "property": "band gap and magnetic moments under pressure", "method": {"name": "r²SCAN, from cells of slightly less and more volume with the shape and atoms relaxed, at 0 K", "program": "dft", "known_error": "In our tests of r²SCAN on nine mostly stiff crystals without moments, the gap's dE/d ln V was on average 1.0 eV from the measured one and its dE/dP 7 meV per GPa, though a soft crystal's error per GPa can be many times that, and those tests say nothing of a magnet's slopes."}, "notes": ["The remaining notes are on the crystal's structure and ground state.", "r²SCAN can choose the wrong magnetic order, or give one to a crystal that really has none."], "caution": "The crystal's structure or ground state is in some doubt; see the notes after the results.", "structure": {"cell": {"a": 7.124, "c": 11.552}, "sites": [["Cs", "4d", 0, 0.5, 0.25], ["Ni", "2a", 0, 0, 0], ["Ni", "2b", 0, 0, 0.5], ["C", "8h", 0.1827, 0.1827, 0], ["N", "8h", 0.2981, 0.2981, 0], ["Br", "4e", 0, 0, 0.2734]], "relaxed_in": "r²SCAN", "starting_structure": "a calculated one from the Open Quantum Materials Database"}, "values": {"gap_slope_with_pressure_meV_per_GPa": -136, "gap_slope_with_log_volume_eV": 3.34, "least_direct_gap_slope_with_log_volume_eV": 2.53, "log_moment_slope_with_log_volume": 0.08, "hydrostatic_bulk_modulus_GPa": 24.6}, "ground_state": {"method": "r²SCAN", "program": "dft", "energy_above_hull_meV_per_atom": 161, "band_gap_eV": 1.85, "magnetic_order": "antiferromagnetic"}, "notes_on_the_results": {"notes": ["With 2% less and more volume (steps of 0.02 in ln V), and the shape and atoms relaxed, in the same magnetic order, the pressure changes by +0.54 and −0.44 GPa, which is a bulk modulus of 24.6 GPa. Each 1% of volume changes a by 0.10% and c by 0.79%.", "The r²SCAN gap changes by −66 meV when squeezed and by +67 meV when stretched, so dE/d ln V is 3.34 eV and dE/dP is −135.8 meV per GPa.", "The least direct gap changes by −51 meV when squeezed and by +50 meV when stretched, so its dE/d ln V is 2.53 eV and its dE/dP is −102.7 meV per GPa.", "The integral of the spin density's size, which is 0.16 μB per atom, changes by −0.17% when squeezed and by +0.14% when stretched, so d ln m/d ln V is 0.08.", "The remaining notes are on the crystal's structure and ground state.", "Without a U, the gap in r²SCAN of a compound with moments on an open d shell can be several times too narrow."]}, "run_times": {"this_property": ["r²SCAN relaxation in a fixed cell, 7 runs (28 atoms, 64 k-points, spin-polarised): from 31 s (2 steps) to 71 s (4 steps) on 16 vCPUs (AMD EPYC), summing to 6.5 min.", "r²SCAN single point with band energies, 3 runs (28 atoms, 64 k-points, bands at 16 k-points, spin-polarised): 24 to 35 s each on 16 vCPUs (AMD EPYC), summing to 85 s.", "Together these used 2.1 vCPU-hours."]}}